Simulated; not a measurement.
{"step": "Ni(Me-amd)2* → Ni(CH3NC(CH3)NCH2)(Me-amd)* + H*", "covered_by": "Ni*, 36 in the cell, or 21.9 a nm²", "abbreviations": {"Me-amd": "N,N'-dimethylacetamidinate, C4H9N2"}, "face": "NiAl(110)", "about": "Part of a network of reactions for the thermal atomic layer deposition of NiAl on itself. The slab was cut from the crystal at rev-vdW-DF2's lattice (a = 2.881 Å), and is 6.2 Å thick, with its lowest 50% of atoms held and Al and Ni outermost. In rev-vdW-DF2 it had the lowest surface energy of 8 endings of 5 low-index faces that aren't polar, each in its smallest cell, at chemical potentials midway between those of the film's equilibria with its two neighbouring solids. In rev-vdW-DF2's tests of this slab with Cl, CO and an adatom, a finer k-mesh than the energies' moved an energy of adsorption by up to 0.02 eV (1.2%), a wider cell (where the site was the same) by 0.01 eV (1.1%), and more held layers by 0.04 eV (2.9%), where the percentages are of those energies' mean size.", "method": "Plane-wave PAW DFT in our DFT code. rev-vdW-DF2 made the structures and vibrations, from starts that learned potentials proposed, and r²SCAN+rVV10, optB88-vdW and RPBE are single points on those structures. optB88-vdW is close kin to rev-vdW-DF2, so their agreement shows little. RPBE has no dispersion, so it binds large fragments too weakly, to the slab and to each other. A star marks what is adsorbed. Energies are electronic, with no zero-point energy unless they say so. PET-MAD ran with D3 dispersion. The slab is Al56Ni56, with its lowest 56 atoms held, in a cell of 1.64 nm² by 25 Å, with a dipole correction. Its k-mesh is 2×2 shifted for structures and 3×3 for energies, which are extrapolated from a Gaussian smearing of 0.2 eV. Each energy had a search for lower electronic states. rev-vdW-DF2's also tested for a magnet, and the other methods have spin only where it found one. But r²SCAN+rVV10, which favours magnets, was tried with spin on this layer in any case. In a bond or a structure the slab's atoms are marked (s) and the layer's (l), and z is from the slab's highest atom under the layer alone. Atoms count as bonded within 1.22 times the sum of their covalent radii plus 0.1 Å, and hollows of different stacking aren't told apart. Wavenumbers are with the slab held still, so by the reduced mass the stretch of a bond to one of its atoms is too low, by up to about half where that atom is much the lighter. The layer is held still too, so the stretch of a heavy atom's bond to one of its light atoms can be several times too low. The layer serves as the surface. Its atoms stay near their places in the lowest arrangement found in which all touch the slab, and none of the slab's moves by over about 1.8 Å. Each energy is taken against that layer alone. Whatever the equation names is added to the whole layer. Whether such a layer would form, or last at a process's temperature, isn't tested here. Each reactant and product is at its lowest found, in a cell of its own with the whole layer.", "the_layer_alone_in_rev-vdW-DF2": {"copies_by_their_bonds": {"Ni to 2 Al and 1 Ni": 16, "Ni to 2 Al and 2 Ni": 6, "Ni to 1 Al": 6, "Ni to 1 Al and 2 Ni": 4, "Ni to 1 Ni": 4}, "contacts_of_bonding_length_between_copies": {"Ni–Ni": 108}}, "search": "The learned potential PET-MAD began 18 scans and 40 guesses with the bonds half made, and refined the lowest. DFT tried 2 of its lowest paths, and a lower one may exist. Moves between sites are taken to be faster than the step.", "known_errors": ["Against 15 barriers of small molecules on Ru, Rh, Ir and NiAl, derived from measurements (three are those of functionals that match molecular beams, one of them RPBE), the mean absolute error was 0.41 eV (46% of the mean size) in rev-vdW-DF2, 0.50 (55%) in r²SCAN+rVV10, 0.35 (39%) in optB88-vdW and 0.16 (18%) in RPBE. On average rev-vdW-DF2 put the 7 from the gas 0.56 eV (77%) too low, the 5 splittings on the surface 0.29 eV (31%) too low and the 3 recombinations 0.28 eV (22%) too high. In rev-vdW-DF2, 29 differences between them of over 0.2 eV (0.87 on average) were 58% off, and 86% had the right sign. So rev-vdW-DF2 missed our pass mark (0.2 eV and 25%, with differences under 50% off and 85% right in sign). RPBE met it. Trends between faces are barely tested. No measured case had a halogen, a precursor or a large ligand, or was on Mo or a silicide.", "In all 26 whole reactions that were checked against tabulated enthalpies (of metal halides, carbonyls and RuO₄), all four methods put the way from the gaseous precursor to the film too far uphill, by a mean 1.6 to 1.9 eV a molecule (47% to 57% of the mean size). Their spread doesn't show this error, and how it's shared among the steps is unknown.", "That check is of clean faces. Among spectators only two values were checked, water's binding among O on Ru and CO's barrier to burning among O on Rh (with 0.44 of a layer, against the measured 0.5), and the mean absolute error was 0.18 eV (20% of the mean size) in rev-vdW-DF2, 0.33 (37%) in r²SCAN+rVV10, 0.18 (21%) in optB88-vdW and 0.27 (30%) in RPBE. These are too few for a pass.", "A lower arrangement may exist. A fragment that is no step's reactant has seldom had such a start.", "Of 161 random states and tops on covered faces, a search twice as long from another seed found one lower by over 0.1 eV for 29 (18%), by 1.12 eV at most, and only a higher one for 25. It found one for 1 of the 2 that had none.", "In 14 random cases with no spin in the narrower cells, VASP's r²SCAN+rVV10 gave the saddles' heights over their two ends within 0.008 eV of this program's on average (1.0% of their mean size), and 0.04 eV at worst."], "outcome": "The top is a saddle that was converged on DFT's forces, with a negative curvature along its mode. DFT relaxations from its two sides gave the structures before and after it. Those could stop at 0.05 eV/Å, so either may be a shelf and no true minimum.", "top_above_the_reactants_eV": {"covered": {"rev-vdW-DF2": 0.61, "r²SCAN+rVV10": 0.55, "optB88-vdW": 0.71, "RPBE": 0.83, "range": "0.28 eV, 41% of their mean size (0.16 eV without RPBE)"}, "clean": {"rev-vdW-DF2": 1.11, "r²SCAN+rVV10": 0.97, "optB88-vdW": 1.26, "RPBE": 1.54}}, "top_above_the_free_molecule_eV": {"covered": {"rev-vdW-DF2": -3.27, "r²SCAN+rVV10": -3.63, "optB88-vdW": -3.32, "RPBE": -0.48, "range": "3.15 eV, 118% of their mean size (0.36 eV without RPBE)", "signs": "agree"}, "clean": {"rev-vdW-DF2": -2.23, "r²SCAN+rVV10": -2.48, "optB88-vdW": -2.25, "RPBE": 0.56}}, "rise_of_the_top_from_the_clean_face_eV": {"rev-vdW-DF2": -1.04, "r²SCAN+rVV10": -1.15, "optB88-vdW": -1.07, "RPBE": -1.04, "range": "0.11 eV, 10% of their mean size (0.11 eV without RPBE)", "signs": "agree"}, "rates": {"about": "By transition-state theory, at kT/h over the highest in free energy of the top and the two sides, with no tunnelling, diffusion or count of equivalent paths. Where two fragments meet, a constant is per site, and is to be multiplied by both coverages. The adsorbate's atoms vibrate harmonically on a rigid slab, with imaginary modes and those under 50 cm⁻¹ raised to that, which understates the entropy of what is loosely bound. They leave out the layer's own vibrations and the entropy of its arrangements. The products apart have no energy here, so no rise to them is counted.", "°C": [200, 300, 400], "forward": {"rev-vdW-DF2_zero_point_change_to_the_top_eV": -0.17, "rev-vdW-DF2_prefactor_over_the_top_at_300_°C_per_s": "2.6e+13", "log10_rate_constant_per_s": {"rev-vdW-DF2": [8.7, 9.6, 10.2], "r²SCAN+rVV10": [9.4, 10.1, 10.7], "optB88-vdW": [7.6, 8.7, 9.4], "RPBE": [6.3, 7.7, 8.6], "range": [3.1, 2.4, 2.1], "range_without_RPBE": [1.8, 1.4, 1.3]}}, "from_the_gas": {"about": "Of an ideal gas that is trapped at every collision, and then either leaves or takes this step, on 15 sites a nm².", "collisions_per_site_and_s_at_10_Pa": [5300.0, 4800.0, 4500.0], "log10_chance_per_collision": {"rev-vdW-DF2": [0.0, 0.0, 0.0], "r²SCAN+rVV10": [0.0, 0.0, 0.0], "optB88-vdW": [0.0, 0.0, 0.0], "RPBE": [-3.5, -4.5, -5.1], "range": [3.5, 4.5, 5.1], "range_without_RPBE": [0.0, 0.0, 0.0]}}}, "in_rev-vdW-DF2": {"apart": {"Ni(Me-amd)2*": "N to 1 Ni (×4); C to 1 Ni (×2)"}, "along_the_path": {"before": {"eV_against_the_top_on_the_structures_mesh": -0.5, "parting_C13–H14_Å": 1.11, "bonded": "N to 1 Ni (×3); C to 1 Ni"}, "top": {"eV_against_the_top_on_the_structures_mesh": 0.0, "parting_C13–H14_Å": 1.54, "bonded": "Ni to 1 Ni; N to 1 Ni (×3); C to 1 Ni (×2); H to 1 Ni"}, "after": {"eV_against_the_top_on_the_structures_mesh": -0.7, "parting_C13–H14_Å": 2.75, "bonded": "Ni to 1 Ni; N to 1 Ni (×3); C to 1 Ni (×2); H to 3 Ni"}}, "at_the_top": {"bonds_to_the_slab_Å": {"Ni1–Ni(l)": [2.69], "N6–Ni(l)": [1.96], "C13–Ni(l)": [2.13], "H14–Ni(l)": [1.53], "N21–Ni(l)": [1.93], "C22–Ni(l)": [2.04], "N27–Ni(l)": [1.89]}, "own_bonds_Å": {"Ni1–N6": 1.95, "C2–N6": 1.47, "N6–C7": 1.39, "C7–C8": 1.49, "Ni1–N12": 1.94, "C7–N12": 1.32, "N12–C13": 1.4, "Ni1–N21": 1.9, "C17–N21": 1.46, "N21–C22": 1.39, "C22–C23": 1.5, "Ni1–N27": 1.94, "C22–N27": 1.44, "N27–C28": 1.47}, "bader_charge_e": -0.17, "bader_charges_e": {"Ni1": 0.8, "C2": 0.32, "N6": -1.04, "C7": 0.93, "C8": 0.01, "N12": -1.16, "C13": 0.27, "C17": 0.34, "N21": -1.03, "C22": 0.62, "C23": 0.02, "N27": -0.98, "C28": 0.32}, "work_function_eV": {"the_layer_alone": 5.33, "with_it": 3.73}, "wavenumbers_cm-1": "926i 52 67 76 105 108 115 132 148 151 167 173 190 191 209 216 227 232 238 243 296 305 315 337 354 361 381 423 455 503 524 530 537 558 589 626 691 734 793 869 926 989 998 1015 1026 1055 1080 1081 1088 1101 1114 1116 1125 1152 1194 1219 1309 1330 1348 1355 1385 1389 1394 1396 1407 1410 1416 1419 1424 1428 1430 1433 1436 1448 1502 1733 2902 2905 2906 2912 2923 2943 2977 2979 2983 2983 2995 3000 3021 3023 3029 3031 3035", "moment_of_the_cell_μB": {"the_layer_alone": 5.74, "with_it": 0}, "structure_Å": "Ni1 0.00 0.00 4.28; C2 2.03 2.11 5.30; H3 1.85 1.87 6.37; H4 2.23 3.19 5.21; H5 2.92 1.58 4.95; N6 0.88 1.73 4.47; C7 -0.34 2.33 4.75; C8 -0.51 3.71 5.26; H9 -1.50 4.11 5.02; H10 0.25 4.38 4.81; H11 -0.38 3.74 6.36; N12 -1.29 1.44 4.50; C13 -2.67 1.71 4.45; H14 -2.85 2.79 3.36; H15 -3.02 2.43 5.20; H16 -3.28 0.80 4.47; C17 2.60 -1.37 5.13; H18 3.28 -0.63 4.69; H19 3.08 -2.36 5.06; H20 2.43 -1.12 6.20; N21 1.34 -1.34 4.40; C22 0.41 -2.38 4.44; C23 0.58 -3.68 5.16; H24 -0.15 -4.41 4.77; H25 0.43 -3.56 6.24; H26 1.59 -4.09 4.98; N27 -0.86 -1.73 4.31; C28 -1.92 -2.06 5.27; H29 -2.20 -3.12 5.21; H30 -1.60 -1.83 6.30; H31 -2.81 -1.47 5.03; Ni(l) 1.17 1.69 2.54; Ni(l) -3.41 1.68 2.45; Ni(l) 1.30 -2.12 2.63; Ni(l) -1.22 -2.07 2.49"}}, "notes": ["Ni(Me-amd)2* is bound differently on the clean face (Ni to 2 Al and 2 Ni; N to 1 Al (×4)), so the two faces' values are of unlike states.", "Ni(Me-amd)2* is taken as it lands from the gas, with no full bond from its Ni to the slab. A form with one may be much lower, and may be the one in which it lands on another face.", "The two faces' tops are bound in unlike ways, so their difference includes a change of path."], "doubts": ["Some of these results are doubtful; see the notes after them."], "notes_on_the_results": {"doubts": ["Ni(Me-amd)2* moves an atom of the slab or the layer by 1.0 Å, so it doesn't simply lie on the face as that was cut.", "Ni(Me-amd)2* has a moment in r²SCAN+rVV10 and RPBE that differs from rev-vdW-DF2's by over 2 μB, so that energy may include the slab's own magnetism.", "Ni(Me-amd)2* had the program's warning on its electronic state: unconfirmed state.", "The top has a moment in r²SCAN+rVV10 that differs from rev-vdW-DF2's by over 2 μB, so that energy may include the slab's own magnetism.", "The top had the program's warning on its electronic state: unconfirmed nonmagnetic state.", "The layer alone has a moment in r²SCAN+rVV10 and RPBE that differs from rev-vdW-DF2's by over 2 μB, so that energy may include the slab's own magnetism.", "The layer alone had the program's warning on its electronic state: unconfirmed state."]}, "run_times": ["a search for a fragment's layers with the learned potential PET-MAD (151 atoms): 4,336 s on 16 vCPUs (AMD EPYC).", "anneals by molecular dynamics, and relaxations with a learned potential, and not DFT (148 atoms): 65 s on one shared H100.", "relaxations with a learned potential, and not DFT (148 atoms): 2 s on one shared H100.", "rev-vdW-DF2 relaxation of a slab in our DFT code, 4 runs (148 atoms): 333 to 999 s each on 16 vCPUs (AMD EPYC).", "rev-vdW-DF2 single point on a slab in our DFT code, with a search for lower electronic states, 3 runs (148 to 179 atoms): 835 to 900 s each on 32 vCPUs (AMD EPYC).", "a search for a fragment's poses with the learned potential PET-MAD (179 atoms): 4,964 s on 16 vCPUs (AMD EPYC).", "a search for a step's saddles with the learned potential PET-MAD (179 atoms): 1,985 s on 16 vCPUs (Intel Xeon).", "rev-vdW-DF2 search for a saddle and its ends in our DFT code, with the learned potential PET-MAD choosing the steps (179 atoms): 1,966 s on 16 vCPUs (AMD EPYC).", "r²SCAN+rVV10 single point on a slab in our DFT code, with a search for lower electronic states, 2 runs (148 to 179 atoms): 624 to 1,137 s each on 32 vCPUs (AMD EPYC).", "optB88-vdW single point on a slab in our DFT code, with a search for lower electronic states (148 atoms): 463 s on 32 vCPUs (AMD EPYC).", "RPBE single point on a slab in our DFT code, with a search for lower electronic states (148 atoms): 381 s on 32 vCPUs (AMD EPYC).", "rev-vdW-DF2 single point on a slab in our DFT code, with a search for lower electronic states (148 atoms): 469 s on 16 vCPUs (AMD EPYC).", "a run of our DFT code that needed more memory (179 atoms): 470 s on 16 vCPUs (AMD EPYC).", "r²SCAN+rVV10 single point on a slab in our DFT code, with a search for lower electronic states (179 atoms): 575 s on 16 vCPUs (AMD EPYC).", "optB88-vdW single point on a slab in our DFT code, with a search for lower electronic states (179 atoms): 116 s on 16 vCPUs (AMD EPYC).", "RPBE single point on a slab in our DFT code, with a search for lower electronic states (179 atoms): 92 s on 16 vCPUs (AMD EPYC).", "rev-vdW-DF2 force constants of an adsorbate by finite differences in our DFT code, 6 runs (179 atoms): 1,254 to 3,583 s each on 16 vCPUs (AMD EPYC, Intel Xeon)."]}